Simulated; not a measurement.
{"formula": "LaBeH5", "space_group": "Imm2", "property": "relaxed structure and formation energy", "method": {"name": "r²SCAN", "program": "dft", "known_error": "On compounds other than oxides and halides in our tests, it missed measured formation enthalpies by 0.06 eV per atom and volumes by 1.6% on average. Its competing phases and elements may have used any of our builds. Put on one zero, their energies agreed within 0.13 meV per atom in nine of ten, but about one magnetic run in fifty ended in another state."}, "notes": ["A learned potential took the relaxation's first steps, and DFT finished it. No distortion of lower symmetry was looked for, except any that an order of spins or orbitals brings, so the crystal may be unstable against one.", "The hull is built from a list of measured and predicted phases of these elements, in the same method. Most of those were relaxed by a learned potential and then loosely by DFT, which in a few left the potential's cell as it was.", "The states at the Fermi level are averaged over about 0.1 eV.", "The formation energy leaves out zero-point energy, which matters with so much hydrogen.", "A label such as H1 counts that element's sites, in the structure's order.", "The formation energy is relative to double hcp La, hcp Be and H₂ molecules.", "Our list of phases has no other structure of this formula, so none was compared."], "structure": {"cell": {"a": 4.752, "b": 6.491, "c": 3.899}, "sites": [["La", "2a", 0, 0, 0], ["Be", "2b", 0, 0.5, 0.0511], ["H", "2b", 0, 0.5, 0.4287], ["H", "8e", 0.2345, 0.3411, 0.9909]], "relaxed_in": "r²SCAN", "before_relaxation": {"source": "a calculated one from the Alexandria database", "space_group": "Imm2", "cell": {"a": 4.732, "b": 6.447, "c": 3.86}, "sites": [["La", "2a", 0, 0, 0], ["Be", "2b", 0, 0.5, 0.0495], ["H", "2b", 0, 0.5, 0.4369], ["H", "8e", 0.237, 0.3397, 0.9943]]}}, "values": {"formation_energy_eV_per_atom": -0.428, "energy_above_hull_meV_per_atom": 10, "cohesive_energy_eV_per_atom": 3.2, "band_gap_eV": 0.0, "states_at_fermi_level_per_eV_per_atom": 0.04, "unenhanced_sommerfeld_coefficient_mJ_per_K2_per_mol_of_atoms": 0.09, "density_g_per_cm3": 4.22, "volume_Å3_per_atom": 8.59, "magnetic_order": "none", "dimensions_of_bonding": 3, "is_polar": true, "nearest_neighbours_Å": {"Be–H": 1.47, "La–H": 2.39}, "neighbours": {"La": "14 H at 2.39 to 2.57 Å", "Be": "5 H (1 at 1.47 and 4 at 1.54 Å) [BeH₅ square pyramid]", "H1": "1 Be at 1.47 Å and 2 La at 2.39 Å", "H2": "1 Be at 1.54 Å and 3 La (1 at 2.48, 1 at 2.51 and 1 at 2.57 Å)"}, "shortest_distances_of_other_pairs_Å": {"La–Be": 2.95, "La–La": 3.9, "Be–Be": 3.9}, "lowest_mixture_of_other_formulas": [{"formula": "LaBe2H7", "space_group": "C2/m", "share_of_atoms": 0.714, "formation_energy_eV_per_atom": -0.339, "structure_is_from": "our own calculations"}, {"formula": "LaH3", "space_group": "P6_3cm", "share_of_atoms": 0.286, "formation_energy_eV_per_atom": -0.683, "structure_is_by_analogy": true}], "energy_above_that_mixture_meV_per_atom": 10}, "notes_on_the_results": {"notes": ["Through its 14 H, La shares faces with 2 La and 2 Be, edges with 8 La and 4 Be, and corners with 2 La. Through its 5 H, Be shares faces with 2 La, and edges with 4 La.", "The relaxed crystal is itself among the listed phases, one from Alexandria.", "No moments survive from a start with parallel spins.", "It has no gap, as the valence and conduction bands overlap, by at least 0.49 eV."]}, "run_times": {"relaxation_and_ground_state": ["The learned potential PET-MAD, first guess at the structure, which DFT may not use (7 atoms): 15 s on 4 vCPUs (AMD EPYC).", "r²SCAN single point, 4 runs (7 atoms): from 4 s (576 k-points, light settings) to 8 s (144 k-points, spin-polarised) on 4 vCPUs, summing to 24 s.", "r²SCAN relaxation (7 atoms, 600 k-points, 7 steps): 9 s on 4 vCPUs (Intel Xeon 6975P-C).", "r²SCAN single point with band energies, 4 runs (7 atoms, 720 k-points): from 6 s (bands at 14 k-points) to 52 s (bands at 1,927 k-points) on 4 vCPUs, summing to 84 s.", "Together these used 8.8 vCPU-minutes."]}}